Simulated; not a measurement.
{"material": "Pm-3m NdCd(110) on Pmmn CuTe(001)", "family": "joints between two conductors", "design": {"substrate": "CuTe", "film": "NdCd", "fit": 1}, "method": "One abrupt interface between two stoichiometric slabs in vacuum, at 0 K, with the film strained to the substrate. Indices are on the axes of each space group's standard setting. Each crystal was relaxed beforehand in r²SCAN+rVV10 in VASP. The learned potential PET-MAD ranked its faces and endings, and with D3 chose the arrangement, and but for magnetic metals and some other magnets set the film's thinning and inner displacements and each slab's far face, which DFT holds as they are. r²SCAN+rVV10 in our DFT code (PAW, 480 eV, dipole correction) relaxed up to 6 Å on each side of the interface, and the same atoms of each slab alone, for up to three pairs of endings. The values are those of the pair with the highest work of separation less the cost of its two cuts, which is the potential's less what the bare slabs gain in DFT.", "check_against_measurements": {"summary": "The works were compared with published values for 30 pairs. The 6 pairs of solid elements, whose values rest on estimated surface energies, were 0.27 J/m² off (root mean square), but the 24 of a metal on a carbide, nitride or boride, mostly measured as liquid drops and then raised by 28% (the median by which the solid metals' calculated surface energies exceed their liquids' measured surface tensions), were 1.3 J/m² too high on average, and their differences hardly beat predicting none (1.15 against 1.26 J/m²). The work functions of 41 faces, nearly all of elements, were 0.31 eV off, and 0.11 eV too low on average. Works between other compounds, and the distance, are unchecked. About a fifth of the library was added after this comparison: most of its magnets, ordered alloys and semimetals, every crystal of over 24 atoms, and those with Pr, Nd or a noble gas.", "properties": {"work of separation": {"bar": "missed, with an error in a change of 1.18 J/m², against a bar of 0.45 and 1.44 for predicting no change", "least_change_taken_as_resolved": "1.45 J/m²"}, "contact potential": {"bar": "missed, with an error in a change of 0.41 eV, against a bar of 0.30 and 0.82 for predicting no change", "least_change_taken_as_resolved": "0.45 eV"}}}, "warnings": ["The 4f electrons of Nd are held in the core, as for a trivalent atom, by pslibrary's PAW files with an added f projector that was set by agreement with VASP.", "Nothing tests how far the two crystals would react in time, or whether this interface could be grown. Other faces, endings or oxygen contents can give very different values."], "caution": "Some of these results are doubtful; see the notes after them.", "substrate": {"formula": "CuTe", "space_group": "Pmmn", "lattice_lengths_A": [3.195, 3.984, 7.101], "face": "(001)", "cells_in_the_ending": 1, "outer_planes_before_relaxing": "Te, Cu at 1.7 Å, Cu at 2.2 Å", "on_the_relaxed_bare_face": "each element's outermost atom lies at a depth of 0.0 Å for Te and 1.7 Å for Cu", "bare_work_function_eV": 4.7}, "film": {"formula": "NdCd", "space_group": "Pm-3m", "lattice_lengths_A": [3.823, 3.823, 3.823], "face": "(110)", "cells_in_the_ending": 1, "outer_planes_before_relaxing": "NdCd, NdCd at 2.7 Å", "on_the_relaxed_bare_face": "each element's outermost atom lies at a depth of 0.0 Å for Nd and 0.0 Å for Cd", "note": "The lattice lengths are the unstrained crystal's, and the bare levels the strained film's.", "bare_work_function_eV": 3.51}, "fit": "3 cells of NdCd(110) on 5 of CuTe(001), with [001] along [010], in 63.6 Å² and 70 atoms; the film is strained by +4.2% and −1.5% in the plane and −2.4% along its normal", "values": {"work_of_separation_J_per_m2": 1.52, "shortest_distance_across_A": 2.85, "contact_potential_eV": -1.18}, "standard_errors": {}, "definitions": {"work_of_separation_J_per_m2": "The energy to part the interface into two relaxed slabs, with the film still strained.", "shortest_distance_across_A": "The shortest distance between an atom of the substrate and one of the film.", "contact_potential_eV": "The film's work function less the substrate's, on the bare faces that join."}, "search": ["the learned potential PET-MAD, with D3's dispersion, relaxed 32 placings, and has a work of separation of 1.82 J/m² for this one", "CuTe ends, before relaxing and in one cell of its face, in Te, Cu at 1.7 Å, Cu at 2.2 Å", "NdCd ends, before relaxing and in one cell of its face, in NdCd, NdCd at 2.7 Å", "the potential has no spin, and was given La in place of Nd"], "other_endings": [], "bonding": "shortest distance across 2.85 Å (Cd–Te, the film's atom first); contacts within 1.17 times their covalent radii and 0.7 Å of both atoms' shortest: Cd–Te 4.7 per nm² at 2.85–3.10 Å, Nd–Te 18.9 per nm² at 3.12–3.48 Å, Nd–Cu 3.1 per nm² at 3.73–3.82 Å", "structure": {"cell_A": [[0.0, 3.984, 0.0], [-15.974, 0.0, 0.0], [0.0, 0.0, 38.4]], "symbols": "Te Cu Cu Te Te Cu Cu Te Te Cu Cu Te Te Cu Cu Te Te Cu Cu Te Te Cu Cu Te Te Cu Cu Te Te Cu Cu Te Te Cu Cu Te Te Cu Cu Te Nd Cd Nd Cd Nd Cd Nd Cd Nd Cd Nd Cd Nd Cd Nd Cd Nd Cd Nd Cd Nd Cd Nd Cd Nd Cd Nd Cd Nd Cd", "substrate_atoms": 40, "positions_from_the_learned_potential_A": [[-11.18, 3.97, 7.02], [-11.18, 1.98, 8.68], [-12.77, 3.98, 9.2], [-12.78, 1.98, 10.85], [-11.18, 0.01, 13.89], [-11.38, 2.0, 15.5], [-12.66, 0.01, 16.31], [-12.81, 2.0, 18.2], [-7.99, 3.97, 7.02], [-7.99, 1.98, 8.68], [-9.58, 3.98, 9.2], [-9.59, 1.98, 10.85], [-8.04, 3.98, 13.97], [-7.83, 1.99, 15.52], [-9.84, 0.01, 16.07], [-9.41, 2.0, 17.64], [-4.79, 3.97, 7.02], [-4.79, 1.98, 8.68], [-6.38, 3.98, 9.2], [-6.39, 1.98, 10.85], [-4.81, 3.98, 13.71], [-4.8, 1.99, 15.29], [-6.2, 3.98, 15.96], [-6.34, 1.99, 17.74], [-1.6, 3.97, 7.02], [-1.6, 1.98, 8.68], [-3.19, 3.98, 9.2], [-3.2, 1.98, 10.85], [-1.55, 3.98, 13.97], [-1.79, 1.99, 15.52], [-3.4, 0.0, 15.94], [-3.31, 1.99, 17.73], [-14.38, 3.97, 7.02], [-14.38, 1.98, 8.68], [-15.97, 3.98, 9.2], [-0.0, 1.98, 10.85], [-14.3, 0.0, 14.1], [-14.13, 2.0, 15.73], [-15.9, 0.01, 16.1], [-0.25, 2.0, 17.7], [-4.83, 0.01, 31.38], [-2.16, 2.0, 31.08], [-2.17, 0.0, 28.45], [-4.83, 2.0, 28.76], [-4.83, 0.0, 25.8], [-2.17, 2.0, 25.8], [-2.17, 0.0, 23.08], [-4.84, 2.0, 22.71], [-4.83, 3.98, 19.84], [-1.96, 1.99, 20.59], [-15.48, 0.01, 31.38], [-12.81, 2.0, 31.08], [-12.82, 0.0, 28.45], [-15.48, 2.0, 28.76], [-15.48, 0.0, 25.8], [-12.82, 2.0, 25.8], [-12.81, 0.0, 23.41], [-15.47, 2.0, 22.78], [-15.07, 0.0, 19.81], [-12.81, 2.0, 21.13], [-10.15, 0.01, 31.38], [-7.49, 2.0, 31.08], [-7.49, 0.0, 28.45], [-10.16, 2.0, 28.76], [-10.16, 0.0, 25.8], [-7.49, 2.0, 25.8], [-7.5, 0.0, 23.08], [-10.16, 2.0, 22.76], [-10.58, 0.01, 19.75], [-7.72, 2.0, 20.58]], "relaxed_positions_A": [[-11.18, 3.97, 7.02], [-11.18, 1.98, 8.68], [-12.77, 3.98, 9.2], [-12.78, 1.98, 10.85], [-11.2, 0.0, 13.97], [-11.35, 2.0, 15.57], [-12.66, 0.0, 16.38], [-12.8, 2.0, 18.2], [-7.99, 3.97, 7.02], [-7.99, 1.98, 8.68], [-9.58, 3.98, 9.2], [-9.59, 1.98, 10.85], [-8.03, 3.98, 14.04], [-7.8, 1.99, 15.57], [-9.84, 0.0, 16.14], [-9.39, 2.0, 17.7], [-4.79, 3.97, 7.02], [-4.79, 1.98, 8.68], [-6.38, 3.98, 9.2], [-6.39, 1.98, 10.85], [-4.81, 3.98, 13.75], [-4.8, 1.99, 15.32], [-6.16, 3.98, 16.04], [-6.32, 1.99, 17.81], [-1.6, 3.97, 7.02], [-1.6, 1.98, 8.68], [-3.19, 3.98, 9.2], [-3.2, 1.98, 10.85], [-1.57, 3.98, 14.04], [-1.82, 1.99, 15.57], [-3.43, -0.0, 16.03], [-3.31, 1.99, 17.81], [-14.38, 3.97, 7.02], [-14.38, 1.98, 8.68], [-15.97, 3.98, 9.2], [-0.0, 1.98, 10.85], [-14.32, 0.0, 14.14], [-14.17, 1.99, 15.77], [-15.92, 0.0, 16.14], [-0.23, 1.99, 17.74], [-4.82, 0.0, 31.26], [-2.16, 1.99, 30.95], [-2.17, -0.0, 28.32], [-4.83, 2.0, 28.63], [-4.83, 0.0, 25.67], [-2.16, 1.99, 25.67], [-2.15, 0.0, 23.02], [-4.83, 1.99, 22.68], [-4.83, 3.98, 19.92], [-1.98, 1.99, 20.6], [-15.47, 0.0, 31.26], [-12.81, 1.99, 30.95], [-12.82, -0.0, 28.32], [-15.48, 2.0, 28.63], [-15.48, 0.0, 25.67], [-12.81, 1.99, 25.67], [-12.8, 0.0, 23.29], [-15.46, 1.99, 22.68], [-15.11, 0.0, 19.88], [-12.82, 1.99, 21.05], [-10.15, 0.0, 31.26], [-7.48, 1.99, 30.95], [-7.49, -0.0, 28.32], [-10.15, 2.0, 28.63], [-10.15, 0.0, 25.67], [-7.49, 1.99, 25.67], [-7.51, 0.0, 23.0], [-10.16, 1.99, 22.63], [-10.56, 0.0, 19.8], [-7.7, 1.99, 20.58]], "largest_force_eV_per_A": 0.027}, "notes_on_the_results": {"warnings": ["In the joined cell, through much of the slab of CuTe, some distances between neighbours have changed by about 0.3 Å beyond any strain, so it may no longer have the structure that is named."]}, "run_times": ["structure search with the learned potential PET-MAD and D3 (70 atoms): 114 s on 16 vCPUs (AMD EPYC).", "r²SCAN+rVV10 relaxation of a slab in our DFT code, 3 runs (30 to 70 atoms): 80 to 410 s each on 16 vCPUs (Intel Xeon).", "r²SCAN+rVV10 single point of a slab in our DFT code, 3 runs (30 to 70 atoms): 33 to 170 s each on 16 vCPUs (Intel Xeon)."]}